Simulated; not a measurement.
{"formula": "HgSnSe", "space_group": "R3m", "property": "lattice thermal conductivity", "of": {"temperature_K": 300}, "method": {"name": "harmonic phonons by finite displacements in r²SCAN+rVV10", "program": "Our DFT code for the forces and phonopy 4.13 for the interpolation, with our own scripts for the force constants and sums", "known_error": "In our tests of r²SCAN, 11 of 136 crystals with a measured structure had an imaginary mode, and in 7 crystals whose lowest mode was at 20i to 73i cm⁻¹, VASP's lay within 9 cm⁻¹ of it."}, "notes": ["The values leave out spin–orbit coupling.", "The remaining notes are on the crystal's structure and ground state.", "The gap in r²SCAN+rVV10 is typically 20 to 30% too narrow, by our tests."], "values": {"conductivity_W_per_m_K": null}, "structure": {"cell": {"a": 3.761, "c": 25.84}, "sites": [["Hg", "3a", 0, 0, 0], ["Sn", "3a", 0, 0, 0.1428], ["Se", "3a", 0, 0, 0.8714]], "relaxed_in": "r²SCAN+rVV10", "starting_structure": "a calculated one from the Alexandria database"}, "ground_state": {"method": "r²SCAN+rVV10", "program": "our DFT code", "energy_above_hull_meV_per_atom": 193, "magnetic_order": "none"}, "notes_on_the_results": {"notes": ["No conductivity was calculated, since the Boltzmann equation needs every phonon to be real.", "There are imaginary modes at 8 of the 8 wavevectors that were calculated. The lowest calculated mode is 20i cm⁻¹ at Γ. It has 50% of its kinetic energy on Hg, 30% on Sn and 20% on Se, and moves the atoms mostly perpendicular to c. So the crystal would probably distort at 0 K, unless zero-point motion prevents it. Heat can make such a structure stable, which harmonic phonons can't show.", "The remaining notes are on the crystal's structure and ground state.", "Another structure of this formula, one from Alexandria in space group Cmme, lies 150 meV per atom below the crystal."]}, "run_times": {"this_property": ["Our DFT code, r²SCAN+rVV10 single point, 22 runs: from 15 s (3 atoms, 256 k-points) to 37 s (6 atoms, 128 k-points) on 4 vCPUs, summing to 8.6 min.", "Our DFT code, r²SCAN+rVV10 single point, 22 runs (12 atoms, 64 k-points): 12 to 21 s each on 16 vCPUs, summing to 6.0 min.", "Our DFT code, r²SCAN DFPT permittivity and Born charges with their ground state (3 atoms, 196 k-points, 784-point k-mesh for the density and further k-points of its own for the field's response): 84 s on 4 vCPUs (AMD EPYC).", "phonopy, phonon spectrum and thermal properties from given force constants (3 atoms): 2 s on 4 vCPUs (AMD EPYC).", "phonopy, phonon density of states from given force constants (3 atoms): 2 s on 4 vCPUs (AMD EPYC).", "Together these used 2.3 vCPU-hours."]}}